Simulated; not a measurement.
{"formula": "Rb4CdCl6", "space_group": "R-3c", "property": "electric field gradients and quadrupole couplings", "method": {"name": "r²SCAN+rVV10", "program": "dft", "known_error": "In our tests on 74 crystals, 83 quadrupole couplings of various elements lay typically 10% from the measured ones, and within 25% four times in five, though small ones can be far off."}, "notes": ["The gradients are for atoms at rest. Vzz is the tensor's principal value of largest size. A coupling is the size of eQVzz/h, for the isotope's tabulated quadrupole moment Q (Stone, IAEA, INDC(NDS)-0833, 2021). A site's number counts its element's sites in the structure's order.", "The remaining notes are on the crystal's structure and ground state.", "The gap of a halide in r²SCAN+rVV10 is typically 25 to 35% too narrow, by our tests."], "values": {"sites": {"Rb1": {"Vzz_1e21_V_per_m2": -5.9, "asymmetry": 0.0, "isotope": "87Rb", "quadrupole_coupling_size_MHz": 19.0, "highest_NQR_line_MHz": 9.52}, "Rb2": {"Vzz_1e21_V_per_m2": -2.8, "asymmetry": 0.1, "isotope": "87Rb", "quadrupole_coupling_size_MHz": 9.05, "highest_NQR_line_MHz": 4.53}, "Cd": {"Vzz_1e21_V_per_m2": -0.052, "asymmetry": 0.0}, "Cl": {"Vzz_1e21_V_per_m2": 6.41, "asymmetry": 0.18, "Vzz_axis": "towards a neighbouring Cd", "isotope": "35Cl", "quadrupole_coupling_size_MHz": 12.7, "highest_NQR_line_MHz": 6.37}}}, "structure": {"cell": {"a": 12.319, "c": 15.5}, "sites": [["Rb", "6a", 0, 0, 0.25], ["Rb", "18e", 0.374, 0, 0.25], ["Cd", "6b", 0, 0, 0], ["Cl", "36f", 0.0281, 0.1884, 0.401]], "relaxed_in": "r²SCAN+rVV10", "starting_structure": "a measured one from the Crystallography Open Database"}, "ground_state": {"method": "r²SCAN+rVV10", "program": "dft", "energy_above_hull_meV_per_atom": 0, "magnetic_order": "none"}, "notes_on_the_results": {"notes": ["By Löwdin's projections, Cl's p orbital along the axis of Vzz holds 1.87 electrons, and the two across it 1.95 each on average. These counts move charge from anions to cations, so they compare only between sites with like neighbours, and to about 0.03 electron. In our tests an imbalance of under 0.2 electron followed the gradient poorly."]}, "run_times": {"this_property": ["r²SCAN+rVV10 single point with electric field gradients (22 atoms, 54 k-points): 9 s on 16 vCPUs (AMD EPYC).", "r²SCAN+rVV10 single point (22 atoms, 54 k-points): 16 s on 16 vCPUs (AMD EPYC).", "Together these used 6.7 vCPU-minutes."]}}